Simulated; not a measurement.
{"formula": "In7Ga3", "space_group": "P-1", "property": "orbital make-up of the electronic states", "method": {"name": "r²SCAN, with Löwdin's projections of the states", "program": "our DFT code", "known_error": "In our tests on 61 crystals, our DFT code and VASP agreed within 0.05 eV on a centre and 1 point on a share nine times in ten, but another choice of orbitals often changes a share by 10 to 60% of itself, and typically moves a centre by 0.1 eV, or by 0.3 for an early metal's d and 0.7 for a metal's p."}, "notes": ["Our DFT code projects the states on free atoms' orbitals, made orthogonal by Löwdin's method, and our own script averages over energy, so counts and shares are approximate.", "A shell's centre is the mean energy of the middle 80% of its filled states, over all its element's atoms, and its marks are the means around their 10% and 90% points. Its count includes its share of the bonds, so a formally empty shell has one too.", "Energies are from the Fermi level, and states are counted down to −17 eV. A shell may have gaps between its marks, so its centre is a mean and needn't be a level. Weight in a distant band can pull a mark far out, and the centre too.", "Densities of states are of both spins, and are converged to about 5%, except beside narrow peaks and in dips. Those at the Fermi level are averaged over about 0.1 eV, so beside a steep edge they take in its tail.", "The rest of the states lies in shells that aren't named, such as most elements' outer s, or in no orbital, as between the atoms.", "These states are calculated without spin–orbit coupling, which would split In 5p."], "caution": "The crystal's structure or ground state is in some doubt; see the notes after the results.", "values": {"filled_shells": {"In 5s": {"electrons_per_atom": 1.2, "centre_eV": -4.93, "lower_mark_eV": -8.8, "upper_mark_eV": -1.3}, "In 5p": {"electrons_per_atom": 1.7, "centre_eV": -3.54, "lower_mark_eV": -8.2, "upper_mark_eV": -0.6}, "Ga 4s": {"electrons_per_atom": 1.2, "centre_eV": -5.84, "lower_mark_eV": -9.1, "upper_mark_eV": -1.7}, "Ga 4p": {"electrons_per_atom": 2.0, "centre_eV": -3.32, "lower_mark_eV": -7.5, "upper_mark_eV": -0.6}}, "states_at_the_fermi_level_per_eV_per_atom": 0.36, "mean_states_per_eV_per_atom_in_ranges_from_the_fermi_level": {"−1.5 to 0 eV": 0.43, "−0.3 to 0 eV": 0.4, "0 to 0.3 eV": 0.38, "0 to 1.5 eV": 0.43}, "shares_at_the_fermi_level_percent": {"In 5p": 53, "Ga 4p": 23, "In 5s": 16, "Ga 4s": 7, "the rest": 2}, "states_at_the_fermi_level_per_eV_per_atom_of_its_element": {"In 5s": 0.083, "In 5p": 0.27, "Ga 4s": 0.079, "Ga 4p": 0.28}}, "structure": {"cell": {"a": 4.536, "b": 8.454, "c": 7.466, "alpha": 120.41, "beta": 91.09, "gamma": 86.28}, "sites": [["In", "1a", 0, 0, 0], ["In", "2i", 0.1575, 0.6049, 0.4187], ["In", "2i", 0.2267, 0.0983, 0.6586], ["In", "2i", 0.4402, 0.6888, 0.944], ["Ga", "1c", 0, 0.5, 0], ["Ga", "2i", 0.372, 0.1964, 0.3408]], "relaxed_in": "r²SCAN", "starting_structure": "a calculated one from the Alexandria database"}, "ground_state": {"method": "r²SCAN", "program": "our DFT code", "energy_above_hull_meV_per_atom": 51, "magnetic_order": "none"}, "notes_on_the_results": {"notes": ["Within 1.5 eV of the Fermi level the density of states, per eV and atom and averaged over about 0.1 eV, is highest (0.47) at +1.25 eV. Within 1.5 eV of the Fermi level it is lowest (0.36) at +0.05 eV.", "The remaining notes are on the crystal's structure and ground state.", "The crystal's relaxation moved far from the starting structure."]}, "run_times": {"this_property": ["Our DFT code, r²SCAN single point with density of states (10 atoms, 200 k-points, 1,350-point k-mesh for the density of states): 78 s on 16 vCPUs (AMD EPYC)."]}}